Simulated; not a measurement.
{"formula": "Li2ScIO6", "space_group": "R3", "property": "point defect", "of": {"defect": "interstitial H"}, "method": {"name": "r²SCAN supercell at one k-point, searched from several starting structures in PBEsol, corrected for its size, and set against HSE06's band edges", "program": "VASP 6.6.1, with our DFT code for the band edges and the permittivity, and pydefect 0.10.1 for the correction"}, "notes": ["Charges from +1 to −1 were calculated, in a supercell of 80 atoms whose images lie 10.2 Å apart. There, at one mean-value k-point, away from Γ, VASP relaxed twelve defect structures with PBEsol, and then, with r²SCAN, the best at each charge that the defect held. A relaxation stops, often at its first step in the second functional, once it is predicted to gain under 4 meV more in the first or 8 meV in the second, and that gain is counted. One that runs out of steps may have up to 50 meV left. The size correction (after Kumagai and Oba) uses a static permittivity of 13.2 to 19.9 by axis.", "Only its likeliest places were calculated, so a lower one may have been missed. Only the nearest neighbours are listed, so longer bonds may be left out. HSE06 often makes so wide a gap too narrow, by a few tenths of an eV or, in the widest, by over 2 eV, so levels may lie further from one edge or both than is given, and one just inside the true gap may be missed. The edges' error also passes into the formation energies of charged states, and of those with a shallow or localised carrier.", "The remaining notes are on the crystal's structure and ground state.", "The gap in r²SCAN is typically 20 to 30% too narrow, by our tests."], "structure": {"cell": {"a": 5.124, "c": 13.735}, "sites": [["Li", "3a", 0, 0, 0], ["Li", "3a", 0, 0, 0.4889], ["Sc", "3a", 0, 0, 0.2123], ["I", "3a", 0, 0, 0.706], ["O", "9b", 0.0116, 0.3794, 0.4465], ["O", "9b", 0.0502, 0.6836, 0.2892]], "relaxed_in": "r²SCAN", "starting_structure": "a calculated one from the Alexandria database"}, "values": {"host_band_gap_eV": 4.67, "stable_charges": [1, -1], "transition_levels": [{"charges": "+1/-1", "above_valence_band_eV": 3.31, "below_conduction_band_eV": 1.35}], "formation_energy_with_fermi_level_at_valence_band_top_eV": {"+1": -1.52, "0": 1.93, "-1": 5.1}, "formation_energy_with_fermi_level_in_mid_gap_eV": 0.81, "growth_for_these_energies": {"chemical_potentials_from_elements_at_0_K_eV": {"H": -1.53}, "in_equilibrium_with": ["I₂ gas at 1000 K and 1 bar", "solid Sc₂O₃ from the Materials Project", "solid Li₅IO₆ (structure by analogy)", "solid ScO(OH) from the Materials Project"]}, "capture_of_a_carrier": {"charge_before": -1, "captures": "hole", "zero_phonon_line_eV": 3.18, "relaxation_energy_eV": 1.04, "mean_phonon_energy_meV": null, "huang_rhys_factor": null, "classical_barrier_to_nonradiative_capture_eV": null, "emission_peak_if_radiative_eV": 2.14, "emission_width_at_300_K_eV": 0.7}}, "ground_state": {"method": "r²SCAN", "program": "our DFT code", "energy_above_hull_meV_per_atom": 0, "magnetic_order": "none"}, "notes_on_the_results": {"notes": ["Aligned by the mean electrostatic potential, HSE06's valence-band top lies 0.84 eV below r²SCAN's, and its conduction-band bottom 0.44 eV above r²SCAN's, whose gap is 3.39 eV with the supercell's settings. These values leave out spin–orbit coupling, which hardly changes the ground state's gap. Unless it is said below, a deep level stays put while those edges move, so its depth changes by that edge's shift.", "The level (+1/−1) takes more than one electron at once (negative U), and there the charge 0 lies 0.14 eV higher.", "At a charge of +1, it has 1 O at 1.02 Å. At a charge of −1, it has 1 O at 0.99 Å.", "By these energies the crystal can't form from I₂ and O₂ at 1000 K and 1 bar (−1.06 eV for I and −1.10 eV for O), so the growth that needs the least of those gases is taken, whether or not it is the best. From H₂ gas at 1000 K and 1 bar, whatever else that would form, H⁺ costs −2.35 eV with the Fermi level at the valence-band top.", "At a charge of −1 the defect can capture a hole from the valence-band top, which frees 3.18 eV. The atoms then rearrange, by 6.5 amu^½ Å in mass-weighted distance, and give 1.04 eV to phonons, so the emission peaks at 2.14 eV. Of that relaxation, 0.35 eV is the correction for the cell's size, mostly for the ions' polarisation beyond it. The motion and its forces are only those within the cell. An atom moves by 1.5 Å or more, so that distance is too long if a like site lies nearer. By the forces that set off that motion, the phonons' mean energy is 78 meV, and so the Huang–Rhys factor is 13. That makes the band 0.67 eV wide at half its height in the cold, and 0.70 eV at 300 K. The two states' parabolas cross 1.1 eV up, which is the classical barrier to capture without light. Any error in HSE06's gap passes into these energies. This capture is at the level (0/−1), 3.18 eV above the valence-band top and 1.49 eV below the conduction-band bottom. That isn't among the levels above, since the state at a charge of 0 misses being stable by 0.14 eV where it comes nearest. In that state, with one unpaired electron and 84% of the atoms' spin on one I and five O, it has 1 O at 1.00 Å. One pair of parabolas doesn't describe so long a move, so the phonons' energy, the Huang–Rhys factor and the barrier can't be trusted. The hole is taken from its band's edge, though by this method it first traps itself in this crystal, by 0.80 eV, which would lower the zero-phonon line by as much. In our tests in GaN, this method's emission peaks were 0.15 to 0.9 eV too low.", "H is bonded at −1 as it is at +1, so it isn't a hydride there, and the two electrons are on the host.", "Steam and hydrogen's other gaseous compounds are counted only as solids at 0 K, so in a crystal that hydrogen reduces easily the true formation energy is higher. With the Fermi level less than 1.52 eV above the valence-band top its energy is below zero, so it would form until it had pushed the Fermi level back."], "on_the_method": {"known_error": "This sort of defect wasn't checked systematically, but donors' levels deeper than 0.1 eV were 0.4 eV from measured ones on average, and anion vacancies' 0.6 eV; formation energies were 0.5 eV off for Schottky and Frenkel pairs, nearly all in halides, and a like calculation of neutral oxygen vacancies was 0.8 eV off."}}, "run_times": {"this_property": ["Our DFT code, r²SCAN single point (10 atoms, 98 k-points): 10 s on 4 vCPUs (Intel Xeon).", "Our DFT code, HSE06 single point with band energies (10 atoms, 4×4×4 k-mesh, bands at 1 k-point): 15 s on 16 vCPUs (Intel Xeon).", "Our DFT code, r²SCAN single point with band energies (10 atoms, 6×6×6 k-mesh, bands at 4 k-points): 16 s on 4 vCPUs (Intel Xeon).", "Our DFT code, r²SCAN DFPT Γ-point phonons, permittivity and Born charges with their ground state (10 atoms, 98 k-points, further k-points of its own for the field's response): 22 s on 16 vCPUs (Intel Xeon).", "pydefect, finite-size charge corrections, 13 runs: 2 to 3 s each on 4 vCPUs (AMD EPYC), summing to 27 s.", "Its runs, timed or not, include those on the perfect crystal, and any on an element, but not those behind its hull of competing phases."]}}